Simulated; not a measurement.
{"formula": "CaBr2", "space_group": "P4_2/mnm", "property": "electric field gradients and quadrupole couplings", "method": {"name": "r²SCAN+rVV10", "program": "dft", "known_error": "In our tests on 74 crystals, 83 quadrupole couplings of various elements lay typically 10% from the measured ones, and within 25% four times in five, though small ones can be far off."}, "notes": ["The gradients are for atoms at rest. Vzz is the tensor's principal value of largest size. A coupling is the size of eQVzz/h, for the isotope's tabulated quadrupole moment Q (Stone, IAEA, INDC(NDS)-0833, 2021).", "The remaining notes are on the crystal's structure and ground state.", "A measured crystal that otherwise matches it is reported with a distortion to a lower symmetry, which the calculated one lacks.", "A real form can lie above another if it is made at high pressure or temperature. DFT can also misrank two forms, as r²SCAN puts rutile above anatase, and hcp Co above bcc.", "The gap of a halide in r²SCAN+rVV10 is typically 25 to 35% too narrow, by our tests."], "caution": "The crystal's structure or ground state is in some doubt; see the notes after the results.", "values": {"sites": {"Ca": {"Vzz_1e21_V_per_m2": -0.52, "asymmetry": 0.5, "isotope": "43Ca", "quadrupole_coupling_size_MHz": 0.508, "highest_NQR_line_MHz": 0.106}, "Br": {"Vzz_1e21_V_per_m2": -10.7, "asymmetry": 0.48, "Vzz_axis": "at right angles to c", "isotope": "79Br", "quadrupole_coupling_size_MHz": 79.7, "highest_NQR_line_MHz": 41.3}}}, "structure": {"cell": {"a": 6.761, "c": 4.334}, "sites": [["Ca", "2a", 0, 0, 0], ["Br", "4f", 0.3013, 0.3013, 0]], "relaxed_in": "r²SCAN+rVV10", "starting_structure": "a calculated one from the Materials Project"}, "measured": ["The measured quadrupole coupling of its Br atoms is 75.1 MHz, for ⁷⁹Br, by solid-state NMR, for the crystal whose published structure has space group Pnnm (Widdifield and Bryce, The Journal of Physical Chemistry A, 2010)."], "ground_state": {"method": "r²SCAN+rVV10", "program": "dft", "energy_above_hull_meV_per_atom": 12, "magnetic_order": "none"}, "notes_on_the_results": {"notes": ["By Löwdin's projections, Br's p orbital along the axis of Vzz holds 1.90 electrons, and the two across it 1.81 each on average. These counts move charge from anions to cations, so they compare only between sites with like neighbours, and to about 0.03 electron. In our tests an imbalance of under 0.2 electron followed the gradient poorly.", "The remaining notes are on the crystal's structure and ground state.", "The crystal lies 12 meV per atom above another structure of this formula, one from Alexandria in space group R-3m.", "Another structure of this formula, a measured one (COD 4031227) in space group Pnnm, lies 6 meV per atom below the crystal."]}, "run_times": {"this_property": ["r²SCAN+rVV10 single point with electric field gradients (6 atoms, 192 k-points): 8 s on 4 vCPUs (AMD EPYC).", "r²SCAN+rVV10 single point (6 atoms, 192 k-points): 10 s on 4 vCPUs (AMD EPYC).", "Together these used 72 vCPU-seconds."]}}